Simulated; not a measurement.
{"material": "amorphous Si₇₆C₂₄ at 2.428 g/cm³", "family": "covalent amorphous films", "design": {"base": "Si", "second": "C", "second_percent": 24, "third": null, "third_percent": 0, "fourth": null, "fourth_percent": 0, "packing": 100}, "nominal_atomic_percent": {"C": 24.0, "Si": 76.0}, "method": "One cell of this glass, which learned potentials quenched from the melt and DFT then relaxed. One cell's values scatter about the glass's. Springs hindered gas molecules from forming while it was hot, and where there is Si they also hinder any O from bonding to C or H. The density is an input. So fast a quench leaves far more dangling bonds than a real film has, and the composition may really crystallise or unmix. VASP then calculated the cells in r²SCAN+rVV10 at one k-point, without spin. A cell counts as relaxed if no force is over 0.15 eV/Å. A learned potential proposes how the ions follow a strain or a field, and directions in which it slides are pinned. That can leave one cell's modulus a fifth too high. The moduli are Voigt's averages, an upper bound. Neighbours are counted within 0.4 Å of the sum of their covalent radii but not across four-membered rings, and their means are over the atoms other than hydrogen. The mean bond length averages each kind of bond's median, and leaves out bonds to hydrogen. The formation energy is from the elements' crystals and molecules, whose runs had their own cutoff and k-meshes, with no correction. The electrons' responses are plain r²SCAN's. The spectrum is of independent electrons on a finer mesh, with the empty bands raised by HSE06's shift. The index is at 633 nm, from ε∞ in a finite field, with that spectrum's dispersion. A defect's absorption can pull a cell's index below √ε∞.", "check_against_measurements": {"summary": "Against measurements on deposited films, at their measured densities, this method's mean error, and its root-mean-square error in a change, were: Young's modulus 15% high and 31% (9 cases, and 4 with no value); index 31% high and 76% (10 cases, and 7 with no value); dielectric constant κ 4% low and 23% (13 cases, and 1 with no value). Over amorphous materials of all sorts, they were 1% high and 2% for 50 bond lengths, and 1% high and 13% for 53 coordination numbers. The index did no better than predicting no change. No formation energy or thermal conductivity was compared.", "properties": {"Young's modulus": {"bar": "missed, with an error in a change of 31%, against a bar of 22% and 143% for predicting no change", "least_change_taken_as_resolved": "37%"}, "dielectric constant κ": {"bar": "missed, with an error in a change of 23%, against a bar of 15% and 40% for predicting no change", "least_change_taken_as_resolved": "27%"}, "mean bond length": {"bar": "missed, with an error in a change of 2.7% among films, against a bar of 2% and 22% for predicting no change", "least_change_taken_as_resolved": "4%"}, "mean coordination number": {"bar": "missed, with an error in a change of 13% (15% among films), against a bar of 10% and 69% for predicting no change", "least_change_taken_as_resolved": "17%"}}, "failed": {"refractive index": "an error in a change of 76%, against a bar of 3.5% and 18% for predicting no change"}}, "atoms_in_the_cell": {"C": 24, "Si": 76}, "density_g_per_cm3": 2.428, "youngs_modulus_gpa": 160.924, "mean_coordination": 3.98, "mean_bond_length_angstrom": 2.172, "formation_energy_ev_per_atom": 0.256, "pressure_gpa": -4.758, "static_dielectric_constant": 18.292, "refractive_index": 3.737, "bulk_modulus_gpa": 85.936, "shear_modulus_gpa": 67.735, "electronic_dielectric_constant": 15.18, "hse06_gap_between_levels_at_gamma_ev": 0.888, "failures": [], "structure_from_the_learned_potential": {"cubic_cell_side_angstrom": 11.833, "positions_angstrom": {"C": [[3.359, 2.06, 2.052], [8.52, 5.37, 4.892], [2.152, 11.19, 0.449], [10.348, 3.266, 2.447], [10.11, 7.796, 4.048], [8.355, 1.819, 1.182], [0.5, 1.19, 1.46], [3.823, 1.473, 5.219], [10.295, 0.9, 3.835], [7.871, 10.359, 8.956], [10.473, 6.922, 6.699], [11.635, 5.285, 4.188], [1.081, 2.545, 4.087], [0.464, 0.691, 6.375], [9.041, 9.629, 6.225], [1.084, 4.163, 1.378], [10.936, 11.152, 8.324], [8.799, 0.677, 6.746], [2.782, 5.15, 3.688], [1.975, 11.4, 3.709], [0.346, 9.42, 5.678], [7.775, 2.371, 4.3], [10.379, 6.174, 1.339], [10.31, 3.119, 6.062]], "Si": [[0.398, 2.626, 0.269], [3.441, 10.076, 3.787], [3.854, 8.693, 5.826], [10.458, 8.561, 5.676], [10.273, 10.937, 3.306], [6.078, 10.953, 1.0], [2.812, 11.699, 10.661], [6.079, 5.464, 2.39], [0.141, 3.767, 5.271], [9.163, 10.871, 7.619], [4.383, 10.397, 7.375], [9.356, 5.175, 11.829], [10.234, 8.982, 11.169], [10.084, 5.099, 9.508], [8.439, 8.609, 9.687], [0.531, 5.637, 9.493], [8.186, 0.125, 0.373], [6.546, 9.266, 4.077], [1.395, 1.777, 9.997], [4.549, 1.61, 3.427], [4.508, 2.347, 0.397], [9.074, 6.749, 8.086], [11.301, 4.829, 2.361], [8.151, 1.799, 8.162], [1.063, 8.243, 2.449], [8.517, 3.675, 5.491], [5.114, 0.139, 5.72], [4.797, 3.065, 5.655], [2.169, 0.483, 1.914], [1.586, 7.97, 5.939], [0.485, 10.744, 7.035], [5.332, 8.059, 10.219], [10.14, 6.173, 4.929], [7.431, 8.629, 6.266], [11.652, 10.459, 9.912], [2.438, 5.28, 0.538], [2.269, 10.281, 8.778], [11.565, 1.911, 2.954], [5.118, 0.342, 11.033], [7.493, 0.704, 5.342], [9.846, 2.982, 0.654], [3.517, 4.973, 5.44], [0.395, 6.575, 7.359], [6.288, 3.231, 3.513], [6.647, 5.639, 7.958], [7.21, 6.611, 4.929], [10.029, 10.626, 0.972], [7.024, 5.035, 0.221], [5.144, 6.559, 6.134], [9.458, 7.463, 2.448], [5.479, 8.685, 0.737], [7.055, 7.657, 2.436], [11.536, 7.533, 0.628], [1.313, 6.412, 4.023], [6.748, 3.42, 7.119], [2.985, 8.275, 9.797], [10.431, 1.252, 5.73], [1.872, 1.07, 4.998], [2.164, 3.495, 2.82], [10.168, 3.032, 8.044], [2.084, 3.851, 9.113], [0.554, 10.105, 3.881], [7.424, 0.155, 9.913], [5.683, 5.688, 10.187], [1.513, 6.977, 11.091], [1.684, 4.58, 6.869], [6.326, 9.4, 8.312], [3.777, 6.056, 2.361], [3.823, 4.216, 10.758], [0.327, 11.533, 0.29], [5.391, 11.192, 3.311], [8.433, 10.446, 4.609], [3.426, 8.422, 2.042], [6.741, 2.866, 1.092], [9.028, 2.058, 2.999], [11.715, 1.143, 8.233]]}}, "structure_relaxed_by_dft": {"cubic_cell_side_angstrom": 11.833, "positions_angstrom": {"C": [[3.356, 2.031, 1.986], [8.668, 5.535, 4.536], [2.103, 11.034, 0.299], [10.379, 3.187, 2.412], [10.41, 7.75, 3.976], [8.344, 1.841, 1.138], [0.525, 1.14, 1.36], [3.826, 1.428, 5.182], [10.269, 0.882, 3.805], [7.862, 10.384, 8.92], [10.497, 6.933, 6.751], [11.714, 5.187, 4.207], [1.105, 2.493, 4.016], [0.427, 0.73, 6.313], [9.068, 9.635, 6.207], [1.065, 4.143, 1.334], [10.951, 11.168, 8.336], [8.835, 0.703, 6.711], [2.803, 5.149, 3.624], [1.957, 11.35, 3.624], [0.377, 9.444, 5.717], [7.777, 2.376, 4.236], [10.241, 6.018, 1.456], [10.314, 3.164, 6.006]], "Si": [[0.385, 2.626, 0.229], [3.441, 10.035, 3.645], [3.917, 8.662, 5.694], [10.504, 8.578, 5.702], [10.208, 10.916, 3.287], [6.171, 10.982, 0.982], [2.762, 0.004, 10.475], [6.042, 5.422, 2.296], [0.203, 3.678, 5.249], [9.191, 10.903, 7.593], [4.314, 10.314, 7.345], [9.345, 5.107, 11.827], [10.166, 8.956, 11.205], [10.174, 5.164, 9.517], [8.393, 8.621, 9.712], [0.59, 5.929, 9.582], [8.21, 0.171, 0.289], [6.438, 9.193, 4.211], [1.352, 1.92, 9.962], [4.53, 1.534, 3.366], [4.494, 2.354, 0.352], [9.045, 6.747, 8.107], [11.324, 4.738, 2.37], [8.162, 1.852, 8.094], [0.147, 8.1, 2.911], [8.578, 3.757, 5.299], [5.126, 0.074, 5.666], [4.789, 3.04, 5.558], [2.162, 0.399, 1.843], [1.635, 7.969, 5.912], [0.531, 10.811, 7.049], [6.13, 8.023, 10.313], [10.362, 6.158, 5.034], [7.481, 8.615, 6.36], [11.655, 10.335, 9.88], [2.349, 5.342, 0.506], [2.245, 10.339, 8.722], [11.582, 1.826, 2.902], [5.085, 0.321, 10.999], [7.513, 0.701, 5.329], [9.86, 2.946, 0.615], [3.517, 4.948, 5.39], [0.477, 6.569, 7.359], [6.254, 3.202, 3.459], [6.628, 5.605, 7.927], [7.227, 6.704, 4.988], [10.005, 10.665, 0.932], [7.031, 4.984, 0.153], [5.147, 6.506, 6.128], [9.199, 6.752, 2.905], [5.817, 8.682, 0.783], [7.055, 7.561, 2.563], [11.278, 7.47, 0.796], [1.341, 6.368, 4.024], [6.825, 3.481, 6.951], [2.708, 9.21, 11.647], [10.426, 1.275, 5.688], [1.881, 1.044, 4.945], [2.163, 3.462, 2.753], [10.189, 3.083, 8.007], [2.047, 4.033, 9.155], [0.494, 10.155, 3.923], [7.397, 0.204, 9.858], [5.726, 5.673, 10.16], [1.355, 7.214, 11.379], [1.686, 4.557, 6.852], [6.285, 9.448, 8.285], [3.756, 6.044, 2.252], [3.791, 4.299, 10.773], [0.243, 11.495, 0.189], [5.413, 11.193, 3.243], [8.375, 10.414, 4.579], [3.669, 8.423, 1.849], [6.711, 2.857, 1.044], [9.033, 2.028, 2.946], [11.707, 1.176, 8.209]]}}, "run_times": ["melt and quenches on learned NEPs in LAMMPS, and an anneal on PET-MAD-S 1.6, 6 runs (100 atoms): 2,297 to 5,523 s each on 4 vCPUs (AMD EPYC, Intel Xeon).", "r²SCAN+rVV10 relaxation in VASP, 6 runs (100 atoms): 609 to 1,832 s each on 16 vCPUs (AMD EPYC).", "r²SCAN response to a field in VASP, with no result, 2 runs: 88 to 93 s each on 16 vCPUs (AMD EPYC).", "r²SCAN+rVV10 elastic constants in VASP, 6 runs (100 atoms): 712 to 1,695 s each on 16 vCPUs (AMD EPYC).", "HSE06 levels in VASP, 4 runs (100 atoms): 81 to 181 s each on 16 vCPUs (AMD EPYC, Intel Xeon).", "r²SCAN optical spectrum in VASP, 4 runs (100 atoms): 541 to 706 s each on 16 vCPUs (AMD EPYC).", "r²SCAN response to a field in VASP, 2 runs (100 atoms): 2,587 to 2,771 s each on 16 vCPUs (AMD EPYC).", "r²SCAN+rVV10 force constants in VASP, 2 runs (100 atoms): 823 to 866 s each on 16 vCPUs (AMD EPYC)."]}